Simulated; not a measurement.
{"formula": "Hf6InAl", "space_group": "P4/mmm", "property": "optical response and colour of a metal", "method": {"name": "r²SCAN", "program": "dft", "known_error": "In our tests on 21 metals, its reflectance near 633 nm missed the measured one by 4 percentage points in the median, but by 19 to 28 in copper, TiN and AuAl₂, and in an earlier test by 38 in VN."}, "notes": ["The spectrum is that of independent particles, without local fields or spin–orbit coupling. The free electrons' damping isn't calculated, but taken as 0.1 eV. The transitions between bands are smeared by 0.1 eV, and their lifetimes, which would smooth peaks and dips, are left out.", "A reflectance is a flat surface's at normal incidence, and the colour is that of its mirror reflection in daylight. They and ε are means over polarisations. The film is free-standing and has that mean ε, and the sunlight is AM1.5G. The sphere is far smaller than the wavelength, and a value for a range is a mean over photon energy. The dip is the lowest clear local minimum from 390 to 750 nm, and its place is only rough.", "The lowest plasmon is taken as the first energy at which ε₁ rises through zero with an ε₂ under 2, or under 5 if that zero is sharp. The strongest peak of energy loss can lie far higher. Over 8 eV ε₁ often grazes zero, so the plasmon can be many eV wide, and another zero could have counted. Its energy hasn't been tested against measurement."], "structure": {"cell": {"a": 4.367, "c": 8.737}, "sites": [["Hf", "1a", 0, 0, 0], ["Hf", "1b", 0, 0, 0.5], ["Hf", "4i", 0, 0.5, 0.2567], ["In", "1c", 0.5, 0.5, 0], ["Al", "1d", 0.5, 0.5, 0.5]], "relaxed_in": "r²SCAN", "starting_structure": "a calculated one from the Alexandria database"}, "values": {"unscreened_plasma_energy_of_free_electrons_eV": 3.26, "least_unscreened_plasma_energy_over_polarisations_eV": 3.11, "polarisation_of_plasmon_and_onset": "none, as they are those of the mean ε", "lowest_plasmon_eV": 16.69, "interband_onset_eV": null, "reflectance_percent": {"450 nm": 54, "550 nm": 59, "633 nm": 62, "650 nm": 61}, "permittivity_at_633_nm": {"ε1": -4.3, "ε2": 29}, "dip_in_reflectance": {"wavelength_nm": 700, "reflectance_percent": 57}, "interband_ε2": {"0.5 eV": 63, "0.75 eV": 54, "1 eV": 53, "1.25 eV": 44, "1.5 eV": 30, "2 eV": 27, "3 eV": 15, "5 eV": 7.0}, "plasmonic_quality_−ε1/ε2_at_633_nm": 0.15, "colour_CIELAB": {"L*": 82, "a*": 0, "b*": 5, "C*": 5}, "sunlight_absorbed_by_an_opaque_piece_percent": 38, "daylight_through_a_10_nm_film_percent": 19, "width_of_hyperbolic_range_eV": 0.0, "absorption_of_a_small_sphere_in_water_um2_per_um3": {"400 to 700 nm": 14, "700 to 1350 nm": 4.2}, "mean_interband_ε2_from_800_to_2500_nm": 49}, "ground_state": {"method": "r²SCAN", "program": "dft", "energy_above_hull_meV_per_atom": 9, "magnetic_order": "none"}, "notes_on_the_results": {"notes": ["The free electrons' plasma energy is 3.26 eV (3.3 across c and 3.1 along c). The mean ε₁ first rises through zero at 0.49 eV, but with an ε₂ of 73 that is too damped to count as a plasmon. The lowest zero that is sharp, or has little loss, is the plasmon at 16.69 eV.", "Up to 8 eV, the mean ε₂ of the transitions between bands has a local peak of 8.6 at 7.5 eV. It is already over 1 at 0.3 eV, the lowest energy that is looked at, so no onset is given. A clear window, in which it stays under 1 just above the plasmon, is looked for only where the plasmon lies under 5 eV.", "At 633 nm, by axis, ε is −6.6 + 30i across c and 0.33 + 28i along c. Depending on the polarisation, it reflects 64% across c and 59% along c, a contrast of 5 points.", "The absorption of a small sphere of it in water has no strong, clear peak between 0.5 and 5 eV, but rises to 76 μm² per μm³ by 5 eV. The sphere's plasmon needs ε₁ near −3.5 and a small ε₂.", "From 5.93 eV to 6.06 eV, ε₁ is negative for one polarisation and positive for another, and that is the widest of several such stretches. But to count as hyperbolic it has to be larger in size than ε₂ in both, and no such range is 0.05 eV wide. Within that stretch it comes nearest at 5.97 eV, where ε is −0.19 + 5.8i across c and 0.19 + 5.9i along c."]}, "run_times": {"this_property": ["r²SCAN single point with independent-particle optics (8 atoms, 384 k-points, 192-point k-mesh for the optics, 165 bands, k·p interpolation between the k-points): 96 s on 4 vCPUs (AMD EPYC)."]}}